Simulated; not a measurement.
{"formula": "PbSe2", "space_group": "Pa-3", "property": "surface energy and band edges", "of": {"face": "(1 1 0)", "terminations": ["PbSe2 (out of Pb2Se2), with Se at 1.57 Å beneath it as cut", "Se, with Pb (out of Pb2Se2) at 0.97 Å and Se at 1.93 Å beneath it as cut"]}, "method": {"name": "r²SCAN+rVV10 on a slab, with HSE06 for the band edges that are marked so", "program": "dft", "known_error": "In our tests on ten faces, ionisation energies were on average 0.4 eV off in HSE06 and 0.8 in r²SCAN, and up to 1.1 and 1.7 too low (MgO), and seven faces' affinities 0.3 and 0.4 eV off on average, and up to 0.9 and 1.2; the surface energy is untested."}, "notes": ["The cut isn't flat, but goes round some atoms.", "The cut breaks 11.0 Pb–Se (3.06 Å) bonds per nm², for the two new faces together.", "The slab's two sides differ, so its energy and stress are their means, and any pair of numbers is in the order of the terminations.", "The slab is bare and stoichiometric. A learned potential (PET-OMat) chose its cut and starting positions, from which r²SCAN+rVV10 relaxed it, with its middle held. A reconstruction may have been missed.", "The remaining notes are on the crystal's structure and ground state.", "The ground state's two gaps alone don't show whether spin–orbit coupling has inverted the bands.", "Without spin–orbit coupling, the gap in r²SCAN+rVV10 of a compound of Pb, Bi or Po can be far wider than the real one, as it is in PbTe and Bi₂Te₃.", "With spin–orbit coupling a gap in r²SCAN+rVV10 is usually too narrow, unless the bands are inverted, so it needn't be nearer the real one than the gap without."], "caution": "Some of these results are doubtful; see the notes after them.", "values": {"mean_surface_energy_J_per_m2": 0.38, "ionisation_energy_eV": [4.2, 4.4], "electron_affinity_eV": [3.66, 3.86], "ionisation_energy_hse06_eV": [4.34, 4.54], "electron_affinity_hse06_eV": [3.42, 3.62], "mean_tensile_surface_stress_averaged_over_directions_N_per_m": 0.4, "outer_atoms_move_out_from_slab_middle_A": [{"Se": {"least": -0.23, "greatest": -0.13}, "Pb": -0.23}, {"Se": -0.41}]}, "structure": {"cell": {"a": 7.179}, "sites": [["Pb", "4a", 0, 0, 0], ["Se", "8c", 0.4048, 0.4048, 0.4048]], "relaxed_in": "r²SCAN+rVV10", "starting_structure": "a calculated one from the Open Quantum Materials Database", "slab": {"atoms": 48, "thickness_A": 20.3, "surface_cell": {"a": 7.18, "b": 10.15, "gamma": 90.0}}}, "ground_state": {"method": "r²SCAN+rVV10", "program": "dft", "energy_above_hull_meV_per_atom": 67, "magnetic_order": "none"}, "notes_on_the_results": {"notes": ["The values leave out spin–orbit coupling, which takes the crystal's gap from 0.54 to 0.10 eV, and can move both band edges. If it inverts the bands, the real face may have states that cross the gap.", "The remaining notes are on the crystal's structure and ground state.", "Another structure of this formula, one from the Materials Project in space group I4/mcm, lies 37 meV per atom below the crystal."]}, "run_times": {"this_property": ["The learned potential PET-OMat, first guess at the structure, which DFT may not use (12 atoms): 10 s on 4 vCPUs (AMD EPYC).", "The learned potential PET-OMat, screening and relaxations of candidate slabs, 3 runs (at most 128 atoms): from 1.8 min (1 face) to 7.6 min (9 faces) on 16 vCPUs (AMD EPYC), summing to 15 min.", "r²SCAN+rVV10 relaxation in a fixed cell, 7 runs (cell with vacuum): from 28 s (24 atoms, 16 k-points, 4 steps) to 4.2 min (60 atoms, 9 k-points, 10 steps) on 16 vCPUs (AMD EPYC), summing to 13 min.", "r²SCAN+rVV10 single point, 14 runs: from 15 s (36 atoms, 6 k-points, cell with vacuum) to 97 s (60 atoms, 36 k-points, cell with vacuum) on 16 vCPUs (AMD EPYC), summing to 11 min.", "r²SCAN+rVV10 single point, 4 runs: from 11 s (12 atoms, 81 k-points) to 28 s (24 atoms, 9 k-points, cell with vacuum) on 4 vCPUs (AMD EPYC), summing to 70 s.", "r²SCAN+rVV10 single point with band energies, 3 runs (cell with vacuum): from 54 s (36 atoms, 16 k-points, bands at 16 k-points) to 2.7 min (60 atoms, 9 k-points, bands at 14 k-points) on 16 vCPUs (AMD EPYC), summing to 5.6 min.", "r²SCAN+rVV10 single point with band energies (12 atoms, 54 k-points, bands at 1 k-point): 9 s on 4 vCPUs (AMD EPYC).", "HSE06 single point with band energies (12 atoms, 54 k-points, bands at 2 k-points): 39 s on 16 vCPUs (AMD EPYC).", "HSE06 single point, 3 runs (cell with vacuum): from 99 s (24 atoms, 9 k-points) to 2.5 min (36 atoms, 6 k-points) on 16 vCPUs (AMD EPYC), summing to 6.2 min.", "Together these used 14 vCPU-hours.", "These runs were for 5 cuts of its faces together."]}}